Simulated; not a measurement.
{"material": "amorphous Si₀.₆Ca₀.₄O₁.₆ on monolayer MoS₂", "family": "amorphous insulators on monolayer channels", "design": {"channel": "MoS2", "host": "Si", "guest": "Ca", "share": 0.4, "nitrogen": 0}, "what": "one periodic stack of amorphous Si₀.₆Ca₀.₄O₁.₆ and monolayer MoS₂, with two interfaces", "formula": "Ca20Mo12H8O84S24Si30", "method": "A stack is periodic, with one perfect trigonal prismatic sheet of 12 formula units between the two faces of a film of the insulator. The film was melted and quenched alone by the learned potential PET-MAD, with every mass set to 25 u, and four hydrogens on each face, which extra anions balance (two H₂O in an oxide). Restraints kept it within 21 Å, the anions apart, and each hydrogen on an anion near its face. That potential, with D3's dispersion, laid the sheet on the film and set the stack's height. Then r²SCAN+rVV10 relaxed its atoms for up to about eight steps at Γ, and r²SCAN at one other k-point lined up the sheet and the film's middle by the potentials at their atoms. The insulator's edges are medians over 6 cells of the glass alone, which PET-MAD quenched and r²SCAN relaxed. They are from PBE0 with 1/ε∞ of exact exchange, in one snapshot of PET-MAD's zero-point and 300 K vibrations. The sheet is cut from the 2H crystal, as r²SCAN+rVV10 relaxes that. Its edges are the free sheet's in HSE06, each moved as spin–orbit coupling moves r²SCAN's. The code is our DFT code, but for the crystal, the spin–orbit shifts and the glass's ε∞, which are VASP's.", "check_against_measurements": {"summary": "This method failed its check, against 20 barriers for holes by photoemission on MoS₂ and WS₂ of one or more layers. A change of insulator was 1.31 eV off (root mean square), where 0.5 was allowed and predicting no change gives 1.28. The values were 1.0 eV off, and the worst, one each of TiO₂ and ZnO, 2.5 eV. Three changes of channel on silica were 0.95 eV off, against 0.57. Six conduction edges by internal photoemission were from 0.4 eV too low to 1.4 eV too high. These figures are from before hydrogen was tethered to the anions in the melt. The channel's gap, which the barrier for electrons subtracts, is unchecked, as are the density, the permittivity and the bonds.", "properties": {}}, "caveats": ["The barriers rest on the dipoles of the film's faces, which the potential and the assumed amount of hydrogen set, and the standard errors leave that out. The potential feels no long-range field, and nothing keeps a film unpolarised. So a stack's barriers are for the film's middle, between faces whose own can differ by 2 eV. An insulator that is grown on a sheet may meet it quite differently, and its screening of the sheet's gap isn't included.", "A stack has a gap if r²SCAN gives it over 0.3 eV at its one k-point. The others are averaged in, and the mean is unsound if they are the majority.", "By our own rule, a cell is partly crystallised if its cations' strongest Bragg peak is over half a perfect crystal's. Glassy ones have 0.15 to 0.4 of it, and some lie between.", "The hybrid's gaps of these glasses can miss those of real films by about 2 eV either way. Silica's is 9.9 eV against a measured 8.9 (Afanas'ev and Stesmans, 2000).", "The quick quench leaves defects in some films, such as molecules of water, or silicon with under four anions."], "against_photoemission": "This very pair wasn't compared. In the check's SiO₂ on monolayer MoS₂, the insulator's conduction edge over the channel's valence edge is 1.41 eV above one group's measured value. In the check's SiO₂ on multilayer MoS₂, the insulator's conduction edge over the channel's valence edge is 0.97 eV above one group's measured value. This design may miss by another amount.", "this_stack": {"electron_barrier_ev": 4.415, "hole_barrier_ev": 1.381, "r2scan_gap_at_one_k_point_ev": 1.015}, "mean_of_all_stacks": {"electron_barrier_ev": 3.211, "hole_barrier_ev": 2.586, "percent_with_a_gap": 100.0}, "partly_crystallised": false, "strongest_bragg_peak_of_the_cations": 0.212, "closest_pair_across_without_hydrogen": {"atoms": "S–O", "angstrom": 2.97}, "hydrogens_on_no_anion": 0, "oxygens_with_two_or_more_hydrogens": 2, "silicons_with_under_four_anions": 0, "quench_ps": 14.4, "structure_from_learned_potential": {"lattice_angstrom": [[11.0, 0.0, 0.0], [-5.5, 9.526, 0.0], [0.0, 0.0, 26.733]], "sites_fractional": [["Mo", 0.1939, 0.6785, 0.0481], ["S", 0.8602, 0.3447, 0.9904], ["S", 0.8607, 0.3453, 0.1068], ["Mo", 0.3607, 0.0105, 0.0487], ["S", 0.0273, 0.678, 0.9897], ["S", 0.0276, 0.6783, 0.1063], ["Mo", 0.1924, 0.1764, 0.049], ["S", 0.8605, 0.8445, 0.9899], ["S", 0.8602, 0.8437, 0.1065], ["Mo", 0.3598, 0.5117, 0.0484], ["S", 0.0261, 0.1766, 0.9907], ["S", 0.0249, 0.1763, 0.1066], ["Mo", 0.5255, 0.8441, 0.0489], ["S", 0.1935, 0.5111, 0.9902], ["S", 0.1935, 0.5124, 0.1064], ["Mo", 0.5284, 0.344, 0.0485], ["S", 0.1951, 0.0118, 0.991], ["S", 0.1929, 0.0101, 0.1067], ["Mo", 0.6946, 0.679, 0.0478], ["S", 0.3617, 0.3436, 0.9915], ["S", 0.3612, 0.3454, 0.1067], ["Mo", 0.8596, 0.0095, 0.0486], ["S", 0.5266, 0.6782, 0.9903], ["S", 0.527, 0.6775, 0.1064], ["Mo", 0.6934, 0.1778, 0.0488], ["S", 0.3607, 0.8449, 0.9902], ["S", 0.3594, 0.8443, 0.1069], ["Mo", 0.8622, 0.5118, 0.0482], ["S", 0.5268, 0.1771, 0.9902], ["S", 0.5266, 0.178, 0.1066], ["Mo", 0.0265, 0.8438, 0.0482], ["S", 0.6945, 0.5114, 0.9901], ["S", 0.6964, 0.513, 0.1056], ["Mo", 0.0266, 0.3443, 0.0486], ["S", 0.6921, 0.0094, 0.9915], ["S", 0.6932, 0.0109, 0.1068], ["O", 0.7546, 0.3351, 0.2798], ["O", 0.5234, 0.2529, 0.7641], ["Si", 0.8244, 0.0693, 0.3817], ["O", 0.8075, 0.0035, 0.7684], ["Si", 0.2089, 0.6107, 0.685], ["O", 0.1421, 0.9702, 0.6513], ["Si", 0.1476, 0.3691, 0.8472], ["Ca", 0.5567, 0.1906, 0.663], ["O", 0.7084, 0.0632, 0.525], ["O", 0.2702, 0.5272, 0.8316], ["Si", 0.9506, 0.643, 0.389], ["O", 0.9857, 0.1187, 0.3998], ["O", 0.5754, 0.3627, 0.87], ["O", 0.0587, 0.5914, 0.6829], ["Ca", 0.5746, 0.5335, 0.2003], ["O", 0.4529, 0.4014, 0.3854], ["O", 0.1599, 0.3791, 0.5702], ["O", 0.4347, 0.0488, 0.8528], ["O", 0.8677, 0.3472, 0.7916], ["O", 0.7828, 0.9842, 0.3306], ["O", 0.5693, 0.3314, 0.2141], ["O", 0.3995, 0.2389, 0.4773], ["O", 0.8549, 0.5019, 0.8667], ["O", 0.0272, 0.3988, 0.8743], ["O", 0.1761, 0.3736, 0.3006], ["Si", 0.0433, 0.1011, 0.4565], ["Si", 0.3659, 0.8324, 0.6048], ["O", 0.9048, 0.0037, 0.4901], ["Si", 0.1788, 0.1216, 0.6753], ["Si", 0.5416, 0.705, 0.5472], ["O", 0.0881, 0.99, 0.8767], ["O", 0.3353, 0.1682, 0.6994], ["O", 0.3379, 0.7497, 0.6579], ["O", 0.5703, 0.0947, 0.2168], ["O", 0.1771, 0.8256, 0.2528], ["O", 0.4023, 0.7895, 0.2337], ["O", 0.1184, 0.7117, 0.4063], ["Si", 0.7924, 0.3364, 0.3945], ["O", 0.3459, 0.7904, 0.8216], ["O", 0.9464, 0.7965, 0.591], ["Si", 0.628, 0.3753, 0.2698], ["Ca", 0.9049, 0.6349, 0.7173], ["Si", 0.6059, 0.4193, 0.7427], ["O", 0.3379, 0.9805, 0.7598], ["Si", 0.2365, 0.7225, 0.2556], ["O", 0.4677, 0.5451, 0.5295], ["Si", 0.2286, 0.6498, 0.4262], ["O", 0.1542, 0.3353, 0.2012], ["Si", 0.6644, 0.9722, 0.7401], ["O", 0.8522, 0.6044, 0.4411], ["Si", 0.2095, 0.4465, 0.2482], ["O", 0.0829, 0.6075, 0.8128], ["Ca", 0.9415, 0.2316, 0.7323], ["O", 0.7193, 0.5032, 0.7887], ["O", 0.6906, 0.4121, 0.6957], ["O", 0.5089, 0.7356, 0.3138], ["O", 0.7179, 0.2874, 0.5921], ["O", 0.435, 0.756, 0.5703], ["O", 0.2099, 0.2409, 0.6329], ["O", 0.4633, 0.9529, 0.3354], ["Ca", 0.7128, 0.7391, 0.7775], ["O", 0.478, 0.9975, 0.6061], ["Si", 0.484, 0.2803, 0.3685], ["O", 0.9786, 0.5621, 0.5189], ["O", 0.0757, 0.2611, 0.8043], ["Ca", 0.288, 0.2678, 0.5485], ["Si", 0.3108, 0.0945, 0.4472], ["O", 0.5041, 0.2677, 0.309], ["O", 0.7357, 0.5471, 0.5965], ["O", 0.939, 0.7985, 0.7787], ["Ca", 0.9858, 0.7609, 0.8523], ["O", 0.6952, 0.0851, 0.6951], ["Ca", 0.6599, 0.0899, 0.2945], ["O", 0.6927, 0.423, 0.5117], ["Si", 0.8468, 0.4917, 0.4847], ["Ca", 0.3347, 0.1771, 0.8765], ["Si", 0.7393, 0.9686, 0.488], ["O", 0.2561, 0.7061, 0.3168], ["O", 0.136, 0.0233, 0.4456], ["O", 0.2652, 0.1573, 0.7988], ["Si", 0.2435, 0.6368, 0.8003], ["Si", 0.9527, 0.4565, 0.8341], ["O", 0.8088, 0.2108, 0.3693], ["Si", 0.4196, 0.9526, 0.8059], ["Si", 0.3552, 0.1379, 0.7579], ["O", 0.3471, 0.9809, 0.4677], ["Si", 0.1346, 0.3415, 0.6278], ["O", 0.6351, 0.8022, 0.4998], ["O", 0.3858, 0.5439, 0.2386], ["O", 0.2088, 0.8139, 0.5883], ["O", 0.3476, 0.1266, 0.3852], ["O", 0.1521, 0.4861, 0.4147], ["O", 0.4954, 0.2948, 0.5816], ["Si", 0.6621, 0.3911, 0.575], ["O", 0.1551, 0.5596, 0.2361], ["O", 0.889, 0.4844, 0.3644], ["Si", 0.7862, 0.7054, 0.6145], ["O", 0.6614, 0.7391, 0.5927], ["O", 0.9448, 0.7548, 0.3528], ["O", 0.7801, 0.1547, 0.8852], ["Ca", 0.2113, 0.3476, 0.3787], ["O", 0.5806, 0.8076, 0.7277], ["O", 0.0692, 0.1153, 0.7138], ["Ca", 0.6548, 0.2188, 0.8308], ["O", 0.9765, 0.2602, 0.6468], ["Si", 0.1186, 0.903, 0.5963], ["Ca", 0.2083, 0.8996, 0.3339], ["O", 0.6294, 0.2998, 0.3948], ["O", 0.7401, 0.6617, 0.8634], ["O", 0.2229, 0.3208, 0.8906], ["O", 0.7755, 0.7146, 0.6735], ["Ca", 0.1431, 0.8006, 0.5002], ["O", 0.1446, 0.2571, 0.4746], ["O", 0.6776, 0.5381, 0.2779], ["O", 0.2652, 0.622, 0.7424], ["Ca", 0.5404, 0.4728, 0.4646], ["Si", 0.413, 0.7913, 0.343], ["O", 0.8439, 0.3608, 0.4525], ["O", 0.5776, 0.007, 0.785], ["O", 0.3832, 0.7363, 0.3996], ["O", 0.2467, 0.6763, 0.4845], ["O", 0.1756, 0.0114, 0.5512], ["Ca", 0.0251, 0.0344, 0.7918], ["Si", 0.7053, 0.5064, 0.8513], ["O", 0.5241, 0.5041, 0.7371], ["O", 0.7196, 0.9911, 0.4282], ["Ca", 0.5167, 0.111, 0.5294], ["Ca", 0.1027, 0.4418, 0.5024], ["Ca", 0.7715, 0.1222, 0.6095], ["O", 0.6403, 0.7564, 0.2315], ["Ca", 0.5101, 0.6331, 0.6764], ["Ca", 0.7568, 0.7592, 0.3085], ["O", 0.2326, 0.4824, 0.6629], ["Si", 0.4888, 0.712, 0.2521], ["H", 0.1139, 0.2395, 0.2118], ["H", 0.839, 0.4095, 0.2949], ["H", 0.5609, 0.1799, 0.2099], ["H", 0.4859, 0.0122, 0.2058], ["H", 0.2784, 0.3965, 0.9134], ["H", 0.0393, 0.0012, 0.9046], ["H", 0.8774, 0.2291, 0.8896], ["H", 0.7483, 0.1039, 0.9163]]}, "structure_after_r2scan": {"lattice_angstrom": [[11.0, 0.0, 0.0], [-5.5, 9.526, 0.0], [0.0, 0.0, 26.733]], "sites_fractional": [["Mo", 0.2159, 0.6819, 0.0461], ["S", 0.8819, 0.3481, 0.9886], ["S", 0.8829, 0.3482, 0.1055], ["Mo", 0.3831, 0.0151, 0.0466], ["S", 0.0486, 0.6812, 0.9875], ["S", 0.05, 0.6821, 0.1048], ["Mo", 0.215, 0.1806, 0.0467], ["S", 0.8816, 0.8472, 0.9877], ["S", 0.8823, 0.8469, 0.1049], ["Mo", 0.3814, 0.5143, 0.0461], ["S", 0.0477, 0.1799, 0.9882], ["S", 0.0475, 0.1796, 0.1047], ["Mo", 0.5474, 0.8471, 0.0469], ["S", 0.2146, 0.5144, 0.9878], ["S", 0.2157, 0.5155, 0.1046], ["Mo", 0.5498, 0.348, 0.0465], ["S", 0.2173, 0.0153, 0.9882], ["S", 0.2152, 0.014, 0.105], ["Mo", 0.7155, 0.6812, 0.046], ["S", 0.3833, 0.3469, 0.9885], ["S", 0.3824, 0.3484, 0.1049], ["Mo", 0.8818, 0.0133, 0.0467], ["S", 0.5483, 0.6813, 0.9877], ["S", 0.5475, 0.68, 0.1046], ["Mo", 0.7158, 0.1819, 0.0469], ["S", 0.3829, 0.8488, 0.9878], ["S", 0.3813, 0.8478, 0.1051], ["Mo", 0.883, 0.5149, 0.0466], ["S", 0.5499, 0.1818, 0.9878], ["S", 0.5493, 0.1821, 0.1049], ["Mo", 0.0489, 0.8478, 0.0461], ["S", 0.7161, 0.5145, 0.9879], ["S", 0.7164, 0.5154, 0.1047], ["Mo", 0.0486, 0.3476, 0.0467], ["S", 0.7144, 0.0132, 0.9894], ["S", 0.7152, 0.0141, 0.1053], ["O", 0.741, 0.3299, 0.2802], ["O", 0.5161, 0.2529, 0.7657], ["Si", 0.8185, 0.0678, 0.3825], ["O", 0.8017, 0.0013, 0.7692], ["Si", 0.2005, 0.6093, 0.6856], ["O", 0.135, 0.9687, 0.6516], ["Si", 0.1437, 0.3696, 0.8478], ["Ca", 0.5525, 0.1917, 0.664], ["O", 0.7015, 0.0613, 0.5261], ["O", 0.2651, 0.5267, 0.8308], ["Si", 0.9456, 0.6396, 0.3888], ["O", 0.9802, 0.1206, 0.4007], ["O", 0.5689, 0.3647, 0.8731], ["O", 0.0507, 0.5902, 0.6819], ["Ca", 0.5773, 0.538, 0.2], ["O", 0.4449, 0.3983, 0.3863], ["O", 0.1562, 0.3805, 0.5725], ["O", 0.4306, 0.0507, 0.8546], ["O", 0.8659, 0.349, 0.793], ["O", 0.7777, 0.98, 0.3318], ["O", 0.5592, 0.3308, 0.2138], ["O", 0.3929, 0.2359, 0.4778], ["O", 0.8487, 0.4993, 0.8688], ["O", 0.0255, 0.4003, 0.8759], ["O", 0.1754, 0.3752, 0.2991], ["Si", 0.0374, 0.1011, 0.4574], ["Si", 0.3592, 0.831, 0.6052], ["O", 0.8981, 0.0026, 0.4905], ["Si", 0.1728, 0.1194, 0.6763], ["Si", 0.5336, 0.7038, 0.547], ["O", 0.0834, 0.9874, 0.8787], ["O", 0.3292, 0.1643, 0.7003], ["O", 0.3314, 0.7447, 0.6575], ["O", 0.5616, 0.0926, 0.2176], ["O", 0.1756, 0.828, 0.2519], ["O", 0.4008, 0.7918, 0.2334], ["O", 0.1141, 0.7108, 0.4055], ["Si", 0.7853, 0.3335, 0.3939], ["O", 0.343, 0.791, 0.8243], ["O", 0.9383, 0.7951, 0.5917], ["Si", 0.6154, 0.3719, 0.27], ["Ca", 0.8987, 0.6354, 0.7165], ["Si", 0.5995, 0.42, 0.7448], ["O", 0.3331, 0.9786, 0.7617], ["Si", 0.2347, 0.7246, 0.2549], ["O", 0.458, 0.5438, 0.529], ["Si", 0.2245, 0.6503, 0.4262], ["O", 0.1513, 0.3373, 0.1999], ["Si", 0.6577, 0.9719, 0.7419], ["O", 0.8479, 0.6008, 0.4409], ["Si", 0.2093, 0.4494, 0.2469], ["O", 0.0785, 0.6099, 0.8158], ["Ca", 0.9356, 0.2291, 0.7335], ["O", 0.7116, 0.5002, 0.7915], ["O", 0.6851, 0.4136, 0.6979], ["O", 0.5039, 0.734, 0.3133], ["O", 0.7126, 0.2869, 0.5934], ["O", 0.4283, 0.7568, 0.5697], ["O", 0.2049, 0.2399, 0.6344], ["O", 0.4617, 0.9538, 0.3343], ["Ca", 0.7079, 0.74, 0.7776], ["O", 0.4718, 0.996, 0.6076], ["Si", 0.4753, 0.277, 0.3687], ["O", 0.9736, 0.5574, 0.5188], ["O", 0.0683, 0.2572, 0.8065], ["Ca", 0.28, 0.2643, 0.5497], ["Si", 0.3035, 0.0915, 0.4478], ["O", 0.4896, 0.266, 0.3086], ["O", 0.7276, 0.5453, 0.5974], ["O", 0.933, 0.7957, 0.7796], ["Ca", 0.9819, 0.7594, 0.8526], ["O", 0.6885, 0.0845, 0.6968], ["Ca", 0.6598, 0.088, 0.2942], ["O", 0.6877, 0.4216, 0.5123], ["Si", 0.8411, 0.4875, 0.4848], ["Ca", 0.3285, 0.1775, 0.8766], ["Si", 0.7328, 0.9676, 0.4887], ["O", 0.253, 0.7074, 0.3159], ["O", 0.1292, 0.0227, 0.4458], ["O", 0.2577, 0.1539, 0.7997], ["Si", 0.2384, 0.6396, 0.8016], ["Si", 0.9488, 0.457, 0.8361], ["O", 0.8019, 0.2079, 0.3685], ["Si", 0.4161, 0.9532, 0.808], ["Si", 0.349, 0.1354, 0.759], ["O", 0.3391, 0.9777, 0.4688], ["Si", 0.1279, 0.3392, 0.6298], ["O", 0.6293, 0.8008, 0.4998], ["O", 0.3851, 0.5465, 0.237], ["O", 0.2027, 0.8138, 0.5888], ["O", 0.3412, 0.1226, 0.3857], ["O", 0.1485, 0.4864, 0.4149], ["O", 0.4891, 0.2925, 0.5815], ["Si", 0.656, 0.3894, 0.5756], ["O", 0.1551, 0.5623, 0.2345], ["O", 0.8849, 0.4813, 0.3642], ["Si", 0.7772, 0.7039, 0.6149], ["O", 0.6523, 0.7368, 0.5927], ["O", 0.9394, 0.751, 0.3524], ["O", 0.7742, 0.1575, 0.8841], ["Ca", 0.2051, 0.3474, 0.3783], ["O", 0.5708, 0.8071, 0.7301], ["O", 0.0639, 0.1131, 0.7152], ["Ca", 0.6505, 0.224, 0.8308], ["O", 0.9689, 0.2548, 0.6478], ["Si", 0.1107, 0.9014, 0.5966], ["Ca", 0.2026, 0.8973, 0.3344], ["O", 0.6228, 0.2981, 0.3932], ["O", 0.738, 0.6636, 0.8661], ["O", 0.2252, 0.327, 0.891], ["O", 0.7657, 0.7148, 0.6739], ["Ca", 0.1355, 0.7976, 0.5009], ["O", 0.1391, 0.2566, 0.476], ["O", 0.6695, 0.5359, 0.2782], ["O", 0.2568, 0.6286, 0.7433], ["Ca", 0.5323, 0.4685, 0.4658], ["Si", 0.4097, 0.792, 0.3426], ["O", 0.8344, 0.3555, 0.4521], ["O", 0.5743, 0.0097, 0.7872], ["O", 0.3785, 0.7372, 0.3991], ["O", 0.2429, 0.6776, 0.4844], ["O", 0.1666, 0.0094, 0.5513], ["Ca", 0.0184, 0.0317, 0.7927], ["Si", 0.7001, 0.5074, 0.8538], ["O", 0.5197, 0.5068, 0.7394], ["O", 0.7132, 0.9916, 0.429], ["Ca", 0.5095, 0.1081, 0.5303], ["Ca", 0.104, 0.4441, 0.5037], ["Ca", 0.7634, 0.1185, 0.6107], ["O", 0.6395, 0.7592, 0.2313], ["Ca", 0.504, 0.635, 0.6779], ["Ca", 0.7514, 0.7566, 0.31], ["O", 0.2225, 0.4774, 0.6666], ["Si", 0.4873, 0.7141, 0.2515], ["H", 0.1276, 0.2445, 0.2104], ["H", 0.8273, 0.4049, 0.2943], ["H", 0.5493, 0.1761, 0.2111], ["H", 0.4741, 0.0073, 0.2111], ["H", 0.2949, 0.4111, 0.9076], ["H", 0.0289, 0.0005, 0.9041], ["H", 0.8729, 0.226, 0.89], ["H", 0.7431, 0.0839, 0.9087]]}, "definitions": "The barrier for holes is the channel's valence edge less the insulator's, and that for electrons is the insulator's conduction edge less the channel's. By our own rule, the glass's valence edge passes over one filled level for every 20 anions, which in oxides usually puts it 0.2 to 0.7 eV under the highest, and with nitrogen can put it further. Its conduction edge passes over up to as many empty levels that are spread over fewer than ten atoms.", "run_times": ["r²SCAN and HSE06 on the channel in our DFT code, 2 runs (3 to 12 atoms): 8 to 30 s each on 16 vCPUs (AMD EPYC, Intel Xeon).", "melt, quench and vibrations of the glass with PET-MAD, 6 runs (117 atoms): 1,856 to 2,880 s each on 4 vCPUs (AMD EPYC).", "r²SCAN relaxation of the glass in our DFT code, 6 runs (117 atoms): 149 to 402 s each on 16 vCPUs (AMD EPYC).", "levels of the glass in our DFT code, once with HSE06 and twice with dielectric-dependent PBE0, 6 runs (117 atoms): 276 to 575 s each on 16 vCPUs (AMD EPYC).", "melt and quench of the film with PET-MAD, 16 runs (142 atoms): 2,393 to 6,678 s each on 4 vCPUs (AMD EPYC).", "relaxation of the sheet on the film with PET-MAD and D3, 16 runs (178 atoms): 488 to 1,239 s each on 4 vCPUs (AMD EPYC).", "r²SCAN+rVV10 relaxation of the stack in our DFT code, 16 runs (178 atoms): 70 to 119 s each on 16 vCPUs (AMD EPYC, Intel Xeon)."]}